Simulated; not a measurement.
{"formula": "Ni2Zn3Ge", "space_group": "Fd-3m", "property": "optical response and colour of a metal", "method": {"name": "r²SCAN", "program": "dft", "known_error": "In our tests on 21 metals, its reflectance near 633 nm missed the measured one by 4 percentage points in the median, but by 19 to 28 in copper, TiN and AuAl₂, and in an earlier test by 38 in VN."}, "notes": ["The spectrum is that of independent particles, without local fields or spin–orbit coupling. The free electrons' damping isn't calculated, but taken as 0.1 eV. The transitions between bands are smeared by 0.1 eV, and their lifetimes, which would smooth peaks and dips, are left out.", "A reflectance is a flat surface's at normal incidence, and the colour is that of its mirror reflection in daylight. They and ε are means over polarisations. The film is free-standing and has that mean ε, and the sunlight is AM1.5G. The sphere is far smaller than the wavelength, and a value for a range is a mean over photon energy.", "The lowest plasmon is taken as the first energy at which ε₁ rises through zero with an ε₂ under 2, or under 5 if that zero is sharp. The strongest peak of energy loss can lie far higher. Over 8 eV ε₁ often grazes zero, so the plasmon can be many eV wide, and another zero could have counted. Its energy hasn't been tested against measurement."], "structure": {"origin_choice": 2, "cell": {"a": 10.756}, "sites": [["Ni", "32e", 0.2136, 0.2136, 0.2136], ["Zn", "48f", 0.441, 0.125, 0.125], ["Ge", "16c", 0, 0, 0]], "relaxed_in": "r²SCAN", "starting_structure": "a calculated one from the Materials Project"}, "values": {"unscreened_plasma_energy_of_free_electrons_eV": 4.83, "lowest_plasmon_eV": 15.94, "interband_onset_eV": null, "reflectance_percent": {"450 nm": 55, "550 nm": 60, "633 nm": 62, "650 nm": 62}, "permittivity_at_633_nm": {"ε1": -3.6, "ε2": 30}, "interband_ε2": {"0.5 eV": 38, "0.75 eV": 11, "1 eV": 19, "1.25 eV": 31, "1.5 eV": 31, "2 eV": 29, "3 eV": 14, "5 eV": 9.2}, "plasmonic_quality_−ε1/ε2_at_633_nm": 0.12, "colour_CIELAB": {"L*": 82, "a*": 0, "b*": 5, "C*": 5}, "sunlight_absorbed_by_an_opaque_piece_percent": 39, "daylight_through_a_10_nm_film_percent": 18, "absorption_of_a_small_sphere_in_water_um2_per_um3": {"400 to 700 nm": 14, "700 to 1350 nm": 4.5}, "mean_interband_ε2_from_800_to_2500_nm": 23}, "ground_state": {"method": "r²SCAN", "program": "dft", "energy_above_hull_meV_per_atom": 13, "magnetic_order": "none"}, "notes_on_the_results": {"notes": ["The DFT code found the electrons' ground state again for the spectrum, with its own PAW datasets, at the structure that an earlier build had relaxed. The spectrum's ε₁ includes, at each photon energy, the part from the empty bands above those that are summed, and from the atoms' cores where their datasets allow that.", "The mean ε₁ first rises through zero at 0.95 eV, but with an ε₂ of 20 that is too damped to count as a plasmon. The lowest zero that is sharp, or has little loss, is the plasmon at 15.94 eV.", "Up to 8 eV, the mean ε₂ of the transitions between bands has a local peak of 31 at 1.5 eV. It is already over 1 at 0.3 eV, the lowest energy that is looked at, so no onset is given. A clear window, in which it stays under 1 just above the plasmon, is looked for only where the plasmon lies under 5 eV.", "The absorption of a small sphere of it in water has no strong, clear peak between 0.5 and 5 eV, but rises to 58 μm² per μm³ by 5 eV. The sphere's plasmon needs ε₁ near −3.5 and a small ε₂."]}, "run_times": {"this_property": ["r²SCAN single point with independent-particle optics (24 atoms, 6×6×6 k-mesh, 140 empty bands, k·p interpolation between the k-points): 27 s on 16 vCPUs (Intel Xeon)."]}}